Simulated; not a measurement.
{"formula": "ZrTiSi", "space_group": "P4/nmm", "property": "a calculation that gave no result", "of": {"calculation": "magnetocrystalline anisotropy", "settings": {"functional": "r2SCAN", "self-consistent": false}}, "method": {"name": "magnetocrystalline anisotropy, for the crystal as relaxed in r²SCAN", "program": "dft"}, "notes": ["The remaining notes are on the crystal's structure and ground state.", "r²SCAN can give a metal moments that are too large, or that the real one lacks, and can choose the wrong order."], "caution": "The crystal's structure or ground state is in some doubt; see the notes after the results.", "structure": {"origin_choice": 2, "cell": {"a": 3.8, "c": 7.361}, "sites": [["Zr", "2c", 0.25, 0.25, 0.3588], ["Ti", "2a", 0.75, 0.25, 0], ["Si", "2c", 0.25, 0.25, 0.7422]], "relaxed_in": "r²SCAN", "starting_structure": "a calculated one from the Open Quantum Materials Database"}, "ground_state": {"method": "r²SCAN", "program": "dft", "energy_above_hull_meV_per_atom": 9, "magnetic_order": "antiferromagnetic", "kind_of_order_is_decided_in_this_method": false}, "notes_on_the_results": {"notes": ["The anisotropy is not settled, since the spins' response to spin–orbit coupling could not be solved.", "The remaining notes are on the crystal's structure and ground state.", "The crystal lies 9 meV per atom above another structure of this formula, one from OQMD in space group P-62m.", "The magnetic order is undecided, since the lowest states are too close to rank with confidence.", "In its magnetic order, a distortion strains the crystal by up to 0.4% and shifts atoms by up to 0.01 Å, which is averaged out in the structure that is given."]}, "run_times": {"this_calculation": ["r²SCAN single point with force-theorem magnetic anisotropy, stopped by an error (24 atoms, 108 k-points, spin-polarised): 74 s on 16 vCPUs (AMD EPYC)."]}}